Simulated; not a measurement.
{"formula": "Ta2PdS5", "space_group": "C2/m", "property": "optical response and colour of a metal", "method": {"name": "r²SCAN", "program": "dft", "known_error": "In our tests on 21 metals, its reflectance near 633 nm missed the measured one by 4 percentage points in the median, but by 19 to 28 in copper, TiN and AuAl₂, and in an earlier test by 38 in VN."}, "notes": ["The spectrum is that of independent particles, without local fields or spin–orbit coupling. The free electrons' damping isn't calculated, but taken as 0.1 eV. The transitions between bands are smeared by 0.1 eV, and their lifetimes, which would smooth peaks and dips, are left out.", "A reflectance is a flat surface's at normal incidence, and the colour is that of its mirror reflection in daylight. They and ε are means over polarisations. The film is free-standing and has that mean ε, and the sunlight is AM1.5G. The sphere is far smaller than the wavelength, and a value for a range is a mean over photon energy. The dip is the lowest clear local minimum from 390 to 750 nm, and its place is only rough.", "The lowest plasmon is taken as the first energy at which ε₁ rises through zero with an ε₂ under 2, or under 5 if that zero is sharp. The strongest peak of energy loss can lie far higher. Over 8 eV ε₁ often grazes zero, so the plasmon can be many eV wide, and another zero could have counted. Its energy hasn't been tested against measurement."], "caution": "The crystal's structure or ground state is in some doubt; see the notes after the results.", "values": {"unscreened_plasma_energy_of_free_electrons_eV": 1.32, "least_unscreened_plasma_energy_over_polarisations_eV": 0.75, "polarisation_of_plasmon_and_onset": "in the direction in which the crystal conducts best", "lowest_plasmon_eV": 21.11, "interband_onset_eV": null, "reflectance_percent": {"450 nm": 32, "550 nm": 30, "633 nm": 29, "650 nm": 29}, "permittivity_at_633_nm": {"ε1": 8.6, "ε2": 4.9}, "dip_in_reflectance": {"wavelength_nm": 580, "reflectance_percent": 29}, "interband_ε2": {"0.5 eV": 11, "0.75 eV": 21, "1 eV": 13, "1.25 eV": 6.4, "1.5 eV": 5.6, "2 eV": 4.9, "3 eV": 8.0, "5 eV": 9.0}, "colour_CIELAB": {"L*": 62, "a*": -1, "b*": -3, "C*": 3}, "sunlight_absorbed_by_an_opaque_piece_percent": 66, "daylight_through_a_10_nm_film_percent": 52, "width_of_hyperbolic_range_eV": 0.0, "absorption_of_a_small_sphere_in_water_um2_per_um3": {"400 to 700 nm": 8.6, "700 to 1350 nm": 6.4}, "mean_interband_ε2_from_800_to_2500_nm": 12}, "structure": {"cell": {"a": 12.497, "b": 3.298, "c": 15.737, "beta": 108.23}, "sites": [["Pd", "2a", 0, 0, 0], ["Pd", "2c", 0, 0, 0.5], ["Ta", "4i", 0.1443, 0, 0.3759], ["Ta", "4i", 0.4312, 0, 0.817], ["S", "4i", 0.0799, 0, 0.8839], ["S", "4i", 0.1686, 0, 0.1189], ["S", "4i", 0.2567, 0, 0.6893], ["S", "4i", 0.3526, 0, 0.4975], ["S", "4i", 0.4929, 0, 0.3094]], "relaxed_in": "r²SCAN", "starting_structure": "a guess, made by putting other elements into another crystal's structure, and relaxing or resizing it with learned potentials"}, "ground_state": {"method": "r²SCAN", "program": "dft", "energy_above_hull_meV_per_atom": 3, "magnetic_order": "none"}, "notes_on_the_results": {"notes": ["The free electrons' plasma energy is 1.32 eV (1.7 along b, 1.4 at 5° from a and 0.8 nearly perpendicular to the ab plane). The plasmon is given for light polarised in the direction in which the crystal conducts best. That polarisation's ε₁ first rises through zero at 0.30 eV, but with an ε₂ of 17 that is too damped to count as a plasmon. The lowest zero that is sharp, or has little loss, is the plasmon at 21.11 eV.", "Up to 8 eV, the mean ε₂ of the transitions between bands has local peaks of 23 at 0.8 eV, 9.4 at 3.2 eV and 9.4 at 5.4 eV. For light polarised in the direction in which the crystal conducts best, the ε₂ of the transitions between bands is already over 1 at 0.3 eV, the lowest energy that is looked at, so no onset is given. A clear window, in which it stays under 1 just above the plasmon, is looked for only where the plasmon lies under 5 eV.", "At 633 nm, depending on the polarisation, the reflectance runs from 27 to 34%, a contrast of 8 points by the unrounded values.", "Between 0.5 and 5 eV, a small sphere of it in water absorbs with its most prominent peak at 0.99 eV, where its cross-section for each volume is 8.3 μm² per μm³ and ε is −0.56 + 5.1i for the polarisation that absorbs most. By 5 eV that cross-section has risen further, to 32. The sphere's plasmon needs ε₁ near −3.5 and a small ε₂.", "From 6.77 eV to 8 eV, the highest that is looked at, ε₁ is negative for one polarisation and positive for another, and that is the widest of several such stretches. But to count as hyperbolic it has to be larger in size than ε₂ in both, and no such range is 0.05 eV wide. Within that stretch it comes nearest at 7.96 eV, where ε is −1.6 + 5.2i along b and 1.5 + 6.1i at 9° from a.", "The remaining notes are on the crystal's structure and ground state.", "Learned potentials relaxed some other structures of this formula and put them higher, and DFT didn't calculate them, so one may still be lower."]}, "run_times": {"this_property": ["r²SCAN single point with independent-particle optics (16 atoms, 216 k-points, 108-point k-mesh for the optics, 194 bands, k·p interpolation between the k-points): 51 s on 16 vCPUs (AMD EPYC)."]}}